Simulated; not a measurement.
{"formula": "Y4Ru2Ag", "space_group": "R-3m", "property": "relaxed structure and formation energy", "method": {"name": "r²SCAN", "program": "dft", "known_error": "On alloys and other crystals with few anions or none in our tests, it missed measured formation enthalpies by 0.05 eV per atom and volumes by 1.5% on average. Its competing phases and elements may have used any of our builds. Put on one zero, their energies agreed within 0.13 meV per atom in nine of ten, but about one magnetic run in fifty ended in another state."}, "notes": ["A learned potential took the relaxation's first steps, and DFT finished it. No distortion of lower symmetry was looked for, except any that an order of spins or orbitals brings, so the crystal may be unstable against one.", "The hull is built from a list of measured and predicted phases of these elements, in the same method. Most of those were relaxed by a learned potential and then loosely by DFT, which in a few left the potential's cell as it was.", "In our tests the cohesive energies of 22 transition metals missed by 0.4 eV per atom on average, and a compound carries its elements' errors in proportion.", "The states at the Fermi level are averaged over about 0.1 eV.", "A label such as Y1 counts that element's sites, in the structure's order.", "The formation energy is relative to hcp Y (ferromagnetic in r²SCAN, unlike the real metal; the moments lower that metal by about 40 meV per Y atom), hcp Ru and fcc Ag.", "Our list of phases has no other structure of this formula, so none was compared."], "values": {"formation_energy_eV_per_atom": -0.302, "energy_above_hull_meV_per_atom": 64, "cohesive_energy_eV_per_atom": 4.87, "band_gap_eV": 0.0, "states_at_fermi_level_per_eV_per_atom": 0.51, "unenhanced_sommerfeld_coefficient_mJ_per_K2_per_mol_of_atoms": 1.2, "density_g_per_cm3": 6.83, "volume_Å3_per_atom": 23.12, "magnetic_order": "none", "dimensions_of_bonding": 3, "is_polar": false, "nearest_neighbours_Å": {"Y–Ru": 2.88, "Y–Ag": 3.03}, "neighbours": {"Y1": "4 Ru (1 at 2.88 and 3 at 3.04 Å), 1 Ag at 3.03 Å and 6 Y (3 at 3.32 and 3 at 3.42 Å)", "Y2": "4 Ru (3 at 2.93 and 1 at 3.00 Å), 3 Ag at 3.03 Å and 6 Y (3 at 3.42 and 3 at 3.58 Å)", "Ru": "8 Y at 2.88 to 3.04 Å and 3 Ag at 3.40 Å", "Ag": "8 Y at 3.03 Å and 6 Ru at 3.40 Å"}, "lowest_mixture_of_other_formulas": [{"formula": "Y2RuAg", "space_group": "P4/mmm", "share_of_atoms": 0.429, "formation_energy_eV_per_atom": -0.395, "structure_is_from": "OQMD"}, {"formula": "Y7Ru3", "space_group": "Pnma", "share_of_atoms": 0.357, "formation_energy_eV_per_atom": -0.326, "structure_is_by_analogy": true}, {"formula": "Y3Ru2Ag", "space_group": "P4/mmm", "share_of_atoms": 0.214, "formation_energy_eV_per_atom": -0.375, "structure_is_from": "Alexandria"}], "energy_above_that_mixture_meV_per_atom": 64}, "structure": {"cell": {"a": 4.891, "c": 23.433}, "sites": [["Y", "6c", 0, 0, 0.1294], ["Y", "6c", 0, 0, 0.3804], ["Ru", "6c", 0, 0, 0.2523], ["Ag", "3a", 0, 0, 0]], "relaxed_in": "r²SCAN", "before_relaxation": {"source": "a calculated one from the Alexandria database", "space_group": "R-3m", "cell": {"a": 4.91, "c": 23.611}, "sites": [["Y", "6c", 0, 0, 0.1293], ["Y", "6c", 0, 0, 0.3804], ["Ru", "6c", 0, 0, 0.2521], ["Ag", "3a", 0, 0, 0]]}}, "notes_on_the_results": {"notes": ["No lower state came from starting with parallel spins."]}, "run_times": {"relaxation_and_ground_state": ["The learned potential PET-MAD, first guess at the structure, which DFT may not use (7 atoms): 11 s on 4 vCPUs (Intel Xeon).", "r²SCAN single point, 5 runs (7 atoms): from 4 s (196 k-points, light settings) to 7 s (500 k-points) on 4 vCPUs (AMD EPYC), summing to 29 s.", "r²SCAN relaxation (7 atoms, 256 k-points, 4 steps): 8 s on 4 vCPUs (AMD EPYC).", "r²SCAN single point with band energies (7 atoms, 256 k-points, bands at 154 k-points): 8 s on 4 vCPUs (AMD EPYC).", "Together these used 3.7 vCPU-minutes."]}}